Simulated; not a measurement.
{"formula": "La2Pt3Ge", "space_group": "Pmm2", "property": "surface energy and work function", "of": {"face": "(0 0 1)", "terminations": ["Pt, with La at 1.17 Å beneath it as cut", "Pt, with La at 0.98 Å beneath it as cut"]}, "method": {"name": "r²SCAN on a slab", "program": "dft", "known_error": "In our r²SCAN tests, work functions were 0.2 eV too low on average and up to 0.7 (37 faces of 16 crystals), and five elements' mean surface energies within 21% of measurement; compounds' are untested."}, "notes": ["The surface stress is rough: in our test on one face of a metal, it went from 0.8 to 1.9 N/m with the mesh and the thickness.", "The cut breaks 23.1 La–Pt (3.25 to 3.40 Å) and 11.6 Pt–Pt (2.71 Å) bonds per nm², for the two new faces together.", "The slab's two sides differ, so its energy and stress are their means, and any pair of numbers is in the order of the terminations.", "The slab is bare and stoichiometric. A learned potential (PET-OMat) chose its cut and starting positions, from which r²SCAN relaxed it, with its middle held. A reconstruction may have been missed, and no other thickness was tried.", "The values leave out spin–orbit coupling."], "structure": {"cell": {"a": 3.957, "b": 4.375, "c": 7.856}, "sites": [["La", "1a", 0, 0, 0], ["La", "1b", 0, 0.5, 0.477], ["Pt", "1c", 0.5, 0, 0.3286], ["Pt", "1c", 0.5, 0, 0.6704], ["Pt", "1d", 0.5, 0.5, 0.1248], ["Ge", "1d", 0.5, 0.5, 0.8103]], "relaxed_in": "r²SCAN", "starting_structure": "a calculated one from the Alexandria database", "slab": {"atoms": 12, "thickness_A": 15.7, "surface_cell": {"a": 3.96, "b": 4.38, "gamma": 90.0}}}, "values": {"mean_surface_energy_J_per_m2": 1.34, "work_function_eV": [4.11, 3.86], "mean_tensile_surface_stress_averaged_over_directions_N_per_m": 1.5, "outer_atoms_move_out_from_slab_middle_A": [{"Pt": -0.06}, {"Pt": -0.1}]}, "ground_state": {"method": "r²SCAN", "program": "dft", "energy_above_hull_meV_per_atom": 29, "magnetic_order": "none"}, "notes_on_the_results": {"notes": ["Another cut of this face gives 1.36 J/m², as the mean of its two sides."]}, "run_times": {"this_property": ["The learned potential PET-OMat, first guess at the structure, which DFT may not use (6 atoms): 9 s on 4 vCPUs (AMD EPYC).", "The learned potential PET-OMat, screening and relaxations of candidate slabs, 3 runs (at most 112 atoms): from 55 s (1 face) to 2.7 min (12 faces) on 16 vCPUs (Intel Xeon), summing to 5.0 min.", "r²SCAN relaxation in a fixed cell, 2 runs (cell with vacuum): 8 s (30 atoms, 35 k-points, 8 steps) and 13 s (60 atoms, 20 k-points, 7 steps) on one H100 GPU.", "r²SCAN single point, 2 runs (cell with vacuum): 91 s (30 atoms, 70 k-points) and 4.0 min (60 atoms, 35 k-points) on 16 vCPUs (AMD EPYC).", "r²SCAN single point (6 atoms, 1,680 k-points): 2.0 min on 4 vCPUs (Intel Xeon 6975P-C).", "r²SCAN single point (12 atoms, 840 k-points): 6 s on one H100 GPU.", "r²SCAN relaxation in a fixed cell, 3 runs (cell with vacuum): from 22 s (12 atoms, 90 k-points, 4 steps) to 2.9 min (48 atoms, 25 k-points, 8 steps) on 16 vCPUs (AMD EPYC), summing to 3.9 min.", "r²SCAN single point, 5 runs: from 21 s (12 atoms, 735 k-points) to 3.5 min (48 atoms, 49 k-points, cell with vacuum) on 16 vCPUs, summing to 5.6 min.", "Together these used 5.5 vCPU-hours and 27 s of an H100.", "These runs were for 5 cuts of its faces together."]}}